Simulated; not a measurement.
{"formula": "BaMgSi", "space_group": "P4/nmm", "property": "vacancy", "of": {"defect": "Ba vacancy", "charge": 0}, "method": {"name": "r²SCAN supercell, relaxed in a fixed cell", "program": "dft", "known_error": "In 25 pure metals the vacancy's energy was 0.3 eV from the measured one on average and up to 1.1 eV off; no alloy or metallic compound was checked, and of magnetic compounds only two oxides, whose O vacancies were 0.3 and 0.9 eV too high."}, "notes": ["It is in a supercell of 48 atoms that repeats every 12.2 Å.", "Its cell was run without spin, so no moment was looked for. The defect shifts the Fermi level of so small a cell, so the energy can lie 0.5 eV above a lone defect's.", "In the compound the chemical potential of Ba is at most its element's, and wherever it is lower, the vacancy costs less by as much."], "caution": "Some of these results are doubtful; see the notes after them.", "structure": {"origin_choice": 2, "cell": {"a": 4.651, "c": 7.87}, "sites": [["Ba", "2c", 0.25, 0.25, 0.3381], ["Mg", "2a", 0.75, 0.25, 0], ["Si", "2c", 0.25, 0.25, 0.7976]], "relaxed_in": "r²SCAN", "starting_structure": "a measured one from the Crystallography Open Database"}, "values": {"formation_energy_with_its_atom_put_in_its_element_eV": 2.47, "the_same_with_no_atom_moved_eV": 2.92, "element_as": "bcc Ba (space group Im-3m)", "change_of_net_moment_muB": null}, "ground_state": {"method": "r²SCAN", "program": "dft", "energy_above_hull_meV_per_atom": 0, "magnetic_order": "none"}, "notes_on_the_results": {"notes": ["The energy with no atom moved is rough, since it adds the gain by relaxing as found on the relaxation's coarser k-points.", "Relaxing moves the nearest atoms: 5 Si by 0.11 Å outwards on average; 4 Mg by 0.17 Å inwards.", "The final run's finer k-points raised the vacancy's energy by 0.11 eV, which is included. A learned potential (PET-OMat) gave DFT its first guess, and found no other low minimum by pushing the atoms around this vacancy.", "The remaining notes are on the crystal's structure and ground state.", "Learned potentials relaxed some other structures of this formula and put them higher, and DFT didn't calculate them, so one may still be lower."]}, "run_times": {"this_property": ["The learned potential PET-OMat, relaxations of a supercell with a vacancy (47 atoms, 1 defect position): 19 s on 16 vCPUs (Intel Xeon).", "r²SCAN relaxation in a fixed cell, 2 runs (16 k-points, 4 steps): 23 s (47 atoms) and 25 s (48 atoms) on 16 vCPUs (AMD EPYC).", "r²SCAN single point, 2 runs (6 atoms): 6 s (128 k-points) and 12 s (1,000 k-points) on 4 vCPUs (AMD EPYC).", "r²SCAN single point, 2 runs (47 atoms): 16 s (16 k-points) and 56 s (5×5×5 k-mesh) on 16 vCPUs (AMD EPYC).", "Together these used 38 vCPU-minutes.", "Its runs, timed or not, include those on the perfect crystal, but not any shared ones behind its element's energy."]}}